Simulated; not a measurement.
{"formula": "NbCo4Ni", "space_group": "F-43m", "property": "magnetic ground state among collinear orders", "method": {"name": "r²SCAN", "program": "dft", "known_error": "On metals of V to Ni other than oxides and halides in our tests, it told rightly whether a magnet has a net moment or is an antiferromagnet in 82 of 96, made strong magnets' net moments 14% too large on average, and gave moments to 13 of 22 that have no magnetic order. Its competing phases and elements may have used any of our builds. Put on one zero, their energies agreed within 0.13 meV per atom in nine of ten, but about one magnetic run in fifty ended in another state."}, "notes": ["The moments are spins alone, and a site's is that within a sphere whose radius is about 0.4 of its atom's shortest bond.", "Moments that are too large can reverse the polarisation's sign, as they do in iron.", "r²SCAN puts the magnetic metals Cr, Fe and Co too low in energy beside many of their compounds, so one that has been made can seem unstable, most of all where that element is among its competing phases.", "In our tests r²SCAN made most magnetic metals' net moments too large, a few by over half. A weak moment can be several times too large, and even a large one may not be real."], "caution": "Some of these results are doubtful; see the notes after them.", "values": {"magnetic_order": "ferrimagnetic", "kind_of_order_is_decided_in_this_method": true, "net_moment_μB_per_formula_unit": 6.25, "magnetisation_T": 1.01, "site_moments_μB": {"Nb": -0.52, "Co": 1.79, "Ni": 0.25}, "spin_polarisation_at_fermi_level_percent": -53, "list_of_orders": [{"order": "parallel spins on Co with Nb opposed", "energy_meV_per_magnetic_atom": 0}, {"order": "spins opposed in 1/4 of the Co–Co pairs at 2.33 Å and half at 4.04 Å", "energy_meV_per_magnetic_atom": 86}, {"order": "spins opposed in 1/3 of the Co–Co pairs at 2.33 Å and 2/3 at 4.04 Å", "energy_meV_per_magnetic_atom": 130}, {"order": "spins opposed in 2/3 of the Co–Co pairs at 2.33 Å and 1/3 at 4.04 Å (1.4 μB on Co)", "energy_meV_per_magnetic_atom": 204}]}, "structure": {"cell": {"a": 6.603}, "sites": [["Nb", "4a", 0, 0, 0], ["Co", "16e", 0.6249, 0.6249, 0.6249], ["Ni", "4c", 0.25, 0.25, 0.25]], "relaxed_in": "r²SCAN", "starting_structure": "a calculated one from the Alexandria database"}, "ground_state": {"method": "r²SCAN", "program": "dft", "energy_above_hull_meV_per_atom": 80}, "notes_on_the_results": {"notes": ["By their coarse meshes of k-points, the list's energies can be several meV off.", "The polarisation is averaged over about 0.1 eV, and is negative since it favours the minority spin.", "This is the lowest state found from ten collinear starts. The list's distances and energies, per Co, are from rougher runs with fewer k-points, on the structure relaxed from parallel spins. With the two compared states relaxed and with the full k-points, the best other state whose large spins aren't parallel lies 57 meV per Co higher. The list leaves out further states, from +136 up.", "The best other state, which lay at +86 meV per Co in the rougher runs, has relaxed into a structure that differs from the ground state's by a strain of up to 2.7% and shifts of up to 0.04 Å. A start with parallel spins that is relaxed from there reaches no clearly lower form."]}}